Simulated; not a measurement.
{"formula": "CaRh6Sn6", "space_group": "Immm", "property": "electric field gradients and quadrupole couplings", "method": {"name": "r²SCAN", "program": "dft", "known_error": "In our tests on 74 crystals, 83 quadrupole couplings of various elements lay typically 10% from the measured ones, and within 25% four times in five, though small ones can be far off."}, "notes": ["The gradients are for atoms at rest. Vzz is the tensor's principal value of largest size. A coupling is the size of eQVzz/h, for the isotope's tabulated quadrupole moment Q (Stone, IAEA, INDC(NDS)-0833, 2021). A site's number counts its element's sites in the structure's order.", "Spin–orbit coupling is left out, which can move the gradients at and beside Sn. In our tests it moved some heavy elements' by next to nothing, and Bi's in Bi₂Se₃ by over half."], "values": {"sites": {"Ca": {"Vzz_1e21_V_per_m2": -1.93, "asymmetry": 0.02, "Vzz_axis": "along b (towards a neighbouring Sn)", "isotope": "43Ca", "quadrupole_coupling_size_MHz": 1.91, "highest_NQR_line_MHz": 0.409}, "Rh1": {"Vzz_1e21_V_per_m2": 5.21, "asymmetry": 0.6}, "Rh2": {"Vzz_1e21_V_per_m2": 5.29, "asymmetry": 0.52}, "Sn1": {"Vzz_1e21_V_per_m2": -14.1, "asymmetry": 0.01}, "Sn2": {"Vzz_1e21_V_per_m2": -22.5, "asymmetry": 0.4}, "Sn3": {"Vzz_1e21_V_per_m2": -20.3, "asymmetry": 0.47}}}, "structure": {"cell": {"a": 5.649, "b": 8.655, "c": 9.769}, "sites": [["Ca", "2a", 0, 0, 0], ["Rh", "4h", 0, 0.2485, 0.5], ["Rh", "8k", 0.25, 0.25, 0.25], ["Sn", "4g", 0, 0.3368, 0], ["Sn", "4i", 0, 0, 0.3346], ["Sn", "4j", 0.5, 0, 0.1679]], "relaxed_in": "r²SCAN", "starting_structure": "a calculated one from the Alexandria database"}, "ground_state": {"method": "r²SCAN", "program": "dft", "energy_above_hull_meV_per_atom": 4, "magnetic_order": "none"}, "notes_on_the_results": {"notes": ["At Rh1, Rh2, Sn1, Sn2 and Sn3, a coarser mesh of k-points may change the gradient by up to a quarter, or by 0.04 × 10²¹ V/m² where it is small."]}, "run_times": {"this_property": ["r²SCAN single point with electric field gradients, 2 runs (13 atoms): 15 s (360 k-points) and 29 s (768 k-points) on 16 vCPUs (Intel Xeon)."]}}